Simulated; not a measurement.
{"formula": "BaMg2(PO4)2", "space_group": "R-3", "property": "orbital make-up of the electronic states", "method": {"name": "r²SCAN, with Löwdin's projections of the states", "program": "our DFT code", "known_error": "In our tests on 61 crystals, our DFT code and VASP agreed within 0.05 eV on a centre and 1 point on a share nine times in ten, but another choice of orbitals often changes a share by 10 to 60% of itself, and typically moves a centre by 0.1 eV, or by 0.3 for an early metal's d and 0.7 for a metal's p."}, "notes": ["Our DFT code projects the states on free atoms' orbitals, made orthogonal by Löwdin's method, and our own script averages over energy, so counts and shares are approximate.", "A shell's centre is the mean energy of the middle 80% of its filled states, over all its element's atoms, and its marks are the means around their 10% and 90% points. Its count includes its share of the bonds, so a formally empty shell has one too.", "What a shell has below the lowest energy that is counted, as in the 2s bands of N, O and F, is left out, so its count can be short.", "Energies are from the valence-band top, and states are counted down to −12 eV, or −17 for Ba 5p. A shell may have gaps between its marks, so its centre is a mean and needn't be a level. Weight in a distant band can pull a mark far out, and the centre too.", "The shares of the highest filled and the lowest empty state are means over any states that are degenerate with them. Those within 0.3 eV can differ, since a flatter band nearby can outweigh that state.", "The empty d shell of Ba is projected on for the shares, and not for the counts.", "The d shell of Ba is wide enough to take in part of the neighbours' states, so its weight in the filled states can be too high.", "These states are calculated without spin–orbit coupling, which would split Ba 5p.", "The remaining notes are on the crystal's structure and ground state.", "The gap in r²SCAN is typically 20 to 30% too narrow, by our tests."], "caution": "Some of these results are doubtful; see the notes after them.", "structure": {"cell": {"a": 4.85, "c": 23.14}, "sites": [["Ba", "3a", 0, 0, 0], ["Mg", "6c", 0, 0, 0.1704], ["P", "6c", 0, 0, 0.4267], ["O", "6c", 0, 0, 0.3613], ["O", "18f", 0.0117, 0.3087, 0.551]], "relaxed_in": "r²SCAN", "starting_structure": "a calculated one from the Open Quantum Materials Database"}, "values": {"filled_shells": {"Ba 5p": {"electrons_per_atom": 6.0, "centre_eV": -10.06, "lower_mark_eV": -10.2, "upper_mark_eV": -9.4}, "P 3p": {"electrons_per_atom": 1.1, "centre_eV": -4.89, "lower_mark_eV": -6.0, "upper_mark_eV": -2.6}, "O 2p": {"electrons_per_atom": 5.2, "centre_eV": -2.57, "lower_mark_eV": -6.0, "upper_mark_eV": -0.4}}, "shares_within_0.3_eV_of_the_valence_band_top_percent": {"O 2p": 96, "Ba 5d": 1, "P 3p": 1, "the rest": 2}, "shares_within_0.3_eV_of_the_conduction_band_bottom_percent": {"O 2p": 3, "Ba 5d": 2, "the rest": 94}, "shares_of_the_highest_filled_state_percent": {"O 2p": 97, "the rest": 2}, "shares_of_the_lowest_empty_state_percent": {"Ba 5d": 2, "O 2p": 2, "the rest": 96}}, "ground_state": {"method": "r²SCAN", "program": "our DFT code", "energy_above_hull_meV_per_atom": 0, "magnetic_order": "none"}, "notes_on_the_results": {"notes": ["The highest energy at which Ba 5p holds most of the states is −9.92 eV, and the next band begins 1.60 eV above that.", "The rest of the states lies in shells that aren't named, such as most elements' outer s, or in no orbital, as between the atoms. At the conduction-band bottom it is so large that the named shells are a poor description. Most metals' empty p shells aren't projected on, so their neighbours' counts and shares take in part of that weight."]}, "run_times": {"this_property": ["Our DFT code, r²SCAN single point with density of states, 2 runs (13 atoms, 6×6×6 k-mesh, 14×14×14 k-mesh for the density of states): 20 to 21 s each on 16 vCPUs (AMD EPYC).", "Of these, the runs added for the analysis of the shells (methods run: r²SCAN) used 5.3 vCPU-minutes.", "Of these, the runs added for the analysis of the band edges (methods run: r²SCAN) used 5.6 vCPU-minutes.", "A calculation may also rest on runs that weren't added for it."]}}